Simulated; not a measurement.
{"formula": "YCo3O6", "space_group": "C2/m", "property": "point defect", "of": {"defect": "V on Co's site", "site": ["Co", "4h", 0, 0.1682, 0.5]}, "method": {"name": "HSE06 supercell at one k-point, with the atoms held where r²SCAN left them after a search in PBEsol, and corrected for its size", "program": "VASP 6.6.1, with our DFT code for the band gap and the permittivities, and pydefect 0.10.1 for the correction", "known_error": "Twelve levels of V to Ni in five semiconductors, none an oxide or halide, lay 0.2 eV too near the valence band on average and up to 0.75."}, "notes": ["Only the nearest neighbours are listed, so longer bonds may be left out. The host's Co may turn high-spin beside a defect, which wasn't sought, so lower states may have been missed.", "HSE06 may make the gap of a non-magnetic compound of Co far too wide, as it does pyrite's by over 1 eV, so levels may lie nearer one edge or both than is given.", "The remaining notes are on the crystal's structure and ground state.", "The gap in r²SCAN is typically 20 to 30% too narrow, by our tests."], "caution": "Some of these results are doubtful; see the notes after them.", "structure": {"cell": {"a": 4.881, "b": 8.448, "c": 5.452, "beta": 107.28}, "sites": [["Y", "2a", 0, 0, 0], ["Co", "2d", 0, 0.5, 0.5], ["Co", "4h", 0, 0.1682, 0.5], ["O", "4i", 0.2277, 0, 0.6907], ["O", "8j", 0.2319, 0.3345, 0.6928]], "relaxed_in": "r²SCAN", "starting_structure": "a guess, made by putting other elements into another crystal's structure, and relaxing or resizing it with learned potentials"}, "values": {"host_band_gap_eV": 4.17, "stable_charges": null, "transition_levels": [{"charges": "+2/+1", "above_valence_band_eV": null, "below_conduction_band_eV": null}, {"charges": "+1/0", "above_valence_band_eV": null, "below_conduction_band_eV": null}, {"charges": "0/-1", "above_valence_band_eV": null, "below_conduction_band_eV": null}, {"charges": "-1/-3", "above_valence_band_eV": null, "below_conduction_band_eV": null}]}, "ground_state": {"method": "r²SCAN", "program": "our DFT code", "energy_above_hull_meV_per_atom": 5, "magnetic_order": "none"}, "notes_on_the_results": {"notes": ["Charges from +2 to −4 were calculated, in a supercell of 80 atoms whose images lie 9.8 Å apart. There, at one mean-value k-point, away from Γ, VASP relaxed 40 defect structures with PBEsol, and then, with r²SCAN, the best at each charge that the defect held. A relaxation stops, often at its first step in the second functional, once it is predicted to gain under 4 meV more in the first or 8 meV in the second, and that gain is counted. One that runs out of steps may have up to 50 meV left. The size correction (after Kumagai and Oba) uses a static permittivity of 11.2 to 11.6 by axis. Of two sites it is on the one that is lowest at a charge of +2, by 0.18 eV in PBEsol. Its other charges were started only there, and on another site its levels may differ.", "VASP then ran HSE06 on six of the defect's structures and on the perfect cell, with the atoms held. Those are the states that were stable in r²SCAN or might become so, with any other spin that lay lowest in PBEsol but that neither of the two could hold, and the hybrid hasn't tested any other charge. The valence-band top is the perfect cell's highest level, moved by r²SCAN's step from its k-point to the true top, and the gap of 4.2 eV is HSE06's by our DFT code.", "At a charge of −2 it was run only without spin, between two states that have spin. So a lower state there may have been missed, and the level that skips it isn't settled.", "As the Fermi level rises through the gap, the defect's charge seems to go from +2 to +1, then 0, then −1, then −3. (+2/+1) isn't settled, and came out 0.36 eV above the valence-band top and 3.81 eV below the conduction-band bottom. (+1/0) isn't settled, and came out 1.93 eV above the valence-band top and 2.24 eV below the conduction-band bottom. (0/−1) isn't settled, and came out 2.55 eV above the valence-band top and 1.62 eV below the conduction-band bottom. (−1/−3) isn't settled, and came out 4.05 eV above the valence-band top and 0.12 eV below the conduction-band bottom. It takes more than one electron at once (negative U), and there the charge −2 lies 2.68 eV higher.", "Counting from the valence-band top, the study from r²SCAN's energies, in the same gap, has (+2/+1) at 1.33 eV; (+1/0) at 2.36 eV; (0/−1) at 3.06 eV; (−1/−3) at 3.99 eV.", "At a charge of +2, it has 6 O at 1.84 to 1.98 Å, where Co had 6 O at 1.91 Å. At a charge of +1, with one unpaired electron and 90% of the atoms' spin on one V, it has 6 O at 1.85 to 1.99 Å, where Co had 6 O at 1.91 Å. At a charge of 0, with two unpaired electrons and 93% of the atoms' spin on one V, it has 6 O at 1.96 to 2.00 Å, where Co had 6 O at 1.91 Å. At a charge of −1, with five unpaired electrons and 90% of the atoms' spin on one Co and one V, it has 6 O at 1.92 to 2.03 Å, where Co had 6 O at 1.91 Å. At a charge of −3, with five unpaired electrons and 80% of the atoms' spin on two Co and one V, it has 6 O at 1.88 to 2.16 Å, where Co had 6 O at 1.91 Å, and lies 0.3 Å off the site, and one O atom has moved 1.1 Å off its site.", "At a charge of −3, HSE06 leaves a force of 1.5 eV/Å, net of any in the perfect cell, on an atom, so that state might gain up to some tenths of an eV by relaxing.", "Where V has a partly filled d or f shell, its levels are less sure, since its structures and spins come from semilocal functionals, and a hybrid too can misplace such a shell. At a charge of −3 the host's own atoms have taken moments in the hybrid, which the runs without spin lack. That can make it far too stable, so these levels and energies can't be trusted. That near the conduction-band bottom, and at so high a charge, (−1/−3) may not lie in the gap at all, given the error of the correction for the cell's size."]}, "run_times": {"this_property": ["Our DFT code, r²SCAN single point (10 atoms, 100 k-points): 6 s on 4 vCPUs (Intel Xeon).", "Our DFT code, HSE06 single point with band energies (10 atoms, 100 k-points, bands at 9 k-points): 79 s on 16 vCPUs (Intel Xeon).", "Our DFT code, r²SCAN single point with band energies (10 atoms, 180 k-points, bands at 4 k-points): 9 s on 4 vCPUs (Intel Xeon).", "Our DFT code, r²SCAN DFPT Γ-point phonons, permittivity and Born charges with their ground state (10 atoms, 180 k-points, further k-points of its own for the field's response): 33 s on 16 vCPUs (Intel Xeon).", "pydefect, finite-size charge corrections, 46 runs: 2 to 5 s each on 4 vCPUs, summing to 1.9 min.", "Its runs, timed or not, include those on the perfect crystal, and the semilocal search for the defect's structures."]}}